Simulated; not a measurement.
{"formula": "Eu2SiO4", "space_group": "Pnma", "property": "band gap", "method": {"name": "HSE06, without phonons or spin–orbit coupling", "program": "our DFT code", "known_error": "In our tests on three rock-salt chalcogenides of divalent europium, HSE06's gap was 1 to 1.5 eV narrower than the measured one, and we have no test on its other compounds."}, "notes": ["With divalent europium this gap depends on the code: VASP's is usually about 0.3 eV narrower than our DFT code's.", "HSE06 with spin–orbit coupling isn't set up here for magnets.", "The remaining notes are on the crystal's structure and ground state.", "r²SCAN can make the volume of a compound of divalent Eu 5% too small.", "r²SCAN puts europium's filled 4f states too high, so the real gap may be much wider than r²SCAN's.", "r²SCAN can choose the wrong magnetic order, or give one to a crystal that really has none."], "caution": "The crystal's structure or ground state is in some doubt; see the notes after the results.", "values": {"band_gap_eV": 2.19, "gap_type": "direct", "valence_top_at": "Γ", "conduction_bottom_at": "Γ", "least_direct_gap_eV": 2.19, "band_gap_with_spin_orbit_eV": null}, "measured": ["Measured on Eu2SiO4 (P21/c): band gap 2.5 eV (295 K, optical absorption edge)."], "structure": {"cell": {"a": 7.063, "b": 5.543, "c": 9.822}, "sites": [["Eu", "4c", 0.0073, 0.25, 0.1965], ["Eu", "4c", 0.3462, 0.25, 0.927], ["Si", "4c", 0.278, 0.25, 0.5779], ["O", "4c", 0.0072, 0.25, 0.9226], ["O", "4c", 0.1901, 0.25, 0.4225], ["O", "8d", 0.1931, 0.0092, 0.6506]], "relaxed_in": "r²SCAN", "starting_structure": "a calculated one from the Materials Project"}, "ground_state": {"method": "r²SCAN", "program": "our DFT code", "energy_above_hull_meV_per_atom": 10, "band_gap_eV": 0.32, "magnetic_order": "ferromagnetic"}, "notes_on_the_results": {"notes": ["Both edges belong to the majority spin.", "The remaining notes are on the crystal's structure and ground state.", "The crystal lies 10 meV per atom above another structure of this formula, one from the Materials Project in space group P2_1/c."]}, "run_times": {"this_property": ["Our DFT code, HSE06 single point with band energies (28 atoms, 24 k-points, bands at 6 k-points, spin-polarised): 78 s on 16 vCPUs (AMD EPYC)."]}}